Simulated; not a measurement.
{"formula": "FeTa2O6", "space_group": "Pbcn", "property": "relaxed structure and formation energy", "method": {"name": "r²SCAN+U (U = 2.5 eV on Fe)", "program": "dft", "known_error": "On oxides and halides with a U in our tests, it missed measured formation enthalpies by 0.03 eV per atom and volumes by 1% on average. Its competing phases and elements may have used any of our builds. Put on one zero, their energies agreed within 0.13 meV per atom in nine of ten, but about one magnetic run in fifty ended in another state."}, "notes": ["A learned potential took the relaxation's first steps, and DFT finished it. No distortion of lower symmetry was looked for, except any that an order of spins or orbitals brings, so the crystal may be unstable against one.", "The values with spin–orbit coupling rest on a further run, with no atom moved and the spins started along c. All the others leave it out.", "The hull is built from a list of measured and predicted phases of these elements, in the same method. Most of those were relaxed by a learned potential and then loosely by DFT, which in a few left the potential's cell as it was.", "The energies of the metals with a U, and of O₂, F₂ and Cl₂, each have a shift that is fitted to measured formation enthalpies.", "A label such as O1 counts that element's sites, in the structure's order.", "The formation energy is relative to Fe's fitted energy, bcc Ta and O₂'s fitted energy.", "In our tests on oxides, the gap in r²SCAN with a U missed measured ones by 0.5 eV on average, and was about as often too wide as too narrow.", "r²SCAN+U can choose the wrong magnetic order, or give one to a crystal that really has none."], "caution": "Some of these results are doubtful; see the notes after them.", "structure": {"cell": {"a": 14.347, "b": 5.785, "c": 5.039}, "sites": [["Fe", "4c", 0, 0.162, 0.25], ["Ta", "8d", 0.1613, 0.3235, 0.7639], ["O", "8d", 0.081, 0.1199, 0.9168], ["O", "8d", 0.099, 0.3985, 0.4364], ["O", "8d", 0.245, 0.3748, 0.0897]], "relaxed_in": "r²SCAN+U (U = 2.5 eV on Fe)", "before_relaxation": {"source": "a guess, made by putting other elements into a known structure and scaling its cell", "space_group": "Pbcn", "cell": {"a": 14.207, "b": 5.709, "c": 5.028}, "sites": [["Fe", "4c", 0, 0.1689, 0.25], ["Ta", "8d", 0.1611, 0.3191, 0.7494], ["O", "8d", 0.0811, 0.1163, 0.901], ["O", "8d", 0.0963, 0.3959, 0.4273], ["O", "8d", 0.244, 0.3764, 0.0793]]}}, "values": {"formation_energy_eV_per_atom": -2.86, "energy_above_hull_meV_per_atom": 7, "band_gap_eV": 2.32, "gap_is_direct": false, "least_direct_gap_eV": 2.39, "density_g_per_cm3": 8.16, "volume_Å3_per_atom": 11.62, "magnetic_order": "ferromagnetic", "kind_of_order_is_decided_in_this_method": false, "net_moment_μB_per_formula_unit": 4.0, "formation_energy_with_spin_orbit_eV_per_atom": -2.856, "band_gap_with_spin_orbit_eV": 2.3, "dimensions_of_bonding": 3, "is_polar": false, "nearest_neighbours_Å": {"Ta–O": 1.82, "Fe–O": 2.06}, "neighbours": {"Fe": "6 O (2 at 2.06, 2 at 2.17 and 2 at 2.18 Å) [FeO₆ octahedron, angles 83 to 102°]", "Ta": "6 O at 1.82 to 2.29 Å [TaO₆ octahedron, uneven bonds, angles 75 to 104°]", "O1": "1 Ta at 1.82 Å and 2 Fe at 2.06 and 2.17 Å", "O2": "2 Ta at 1.93 and 2.03 Å and 1 Fe at 2.18 Å", "O3": "3 Ta (1 at 1.97, 1 at 2.06 and 1 at 2.29 Å)"}, "shortest_distances_of_other_pairs_Å": {"Fe–Fe": 3.14, "Ta–Ta": 3.24, "Fe–Ta": 3.5}, "lowest_mixture_of_other_formulas": [{"formula": "Ta2O5", "space_group": "C2/c", "share_of_atoms": 0.583, "formation_energy_eV_per_atom": -3.196, "structure_is_by_analogy": true}, {"formula": "Fe4Ta2O9", "space_group": "C2", "share_of_atoms": 0.417, "formation_energy_eV_per_atom": -2.294, "structure_is_from": "the Materials Project"}], "energy_above_that_mixture_meV_per_atom": -40}, "measured": ["Measured: density 8.2 g/cm³ (tantalite).", "Measured: density 7.95 g/cm³ (ferrotantalite, mineral).", "Measured on Ta2FeO6 (P42/mnm): volume 11.52 Å³/atom (diffraction)."], "notes_on_the_results": {"notes": ["The lowest orders that were compared lie within 1 meV per magnetic atom of each other, so in this method the crystal would order only below about 10 K, if at all, unless other pairs of spins couple more strongly.", "Through its 6 O, Fe shares edges with 2 Fe, and corners with 8 Ta. Through its 6 O, Ta shares edges with 2 Ta, and corners with 4 Fe and 4 Ta (Ta–O–Ta 129 to 132°).", "The crystal lies 7 meV per atom above another structure of this formula, a measured one (COD 9012189) in space group P4_2/mnm. That structure has a formation energy of −2.867 eV per atom and 11.6 Å³ per atom, and is listed with 18 atoms in its primitive cell. On its own mesh of k-points, that structure's gap is 2.0 eV in r²SCAN+U (a full calculation may find another magnetic order, and a gap that differs by about 1 eV).", "The magnetic order is undecided, since the lowest states are too close to rank with confidence.", "The gap depends on the order: in r²SCAN+U and on the same k-points, another state, with opposed spins and no net moment, has a gap that is 0.13 eV wider.", "Occupations of the d shells' natural orbitals, out of 1 for each spin, with U = 2.5 eV on Fe: Fe, majority 1.00 × 3, 0.99, 0.98 and minority 0.98, 0.12, 0.07, 0.03 × 2.", "The electrons with a U may settle in several states, and this is the lowest that a search found in this cell.", "The band gap is indirect, from the zone-boundary point k = (0.5, 0.5, 0) to a point near k = (0, 0, 0.44). Both edges of the gap belong to the minority spin. The least direct gap within one spin lies at a point near k = (0, 0, 0.44). Here k is in the reciprocal axes of the conventional cell."]}, "run_times": {"relaxation_and_ground_state": ["The learned potential PET-OMat, first guess at the structure, which DFT may not use (36 atoms): 16 s on 4 vCPUs (Intel Xeon).", "r²SCAN+U single point, 9 runs (36 atoms): from 24 s (24 k-points, light settings) to 3.6 min (24 k-points, spin-polarised) on 4 vCPUs (Intel Xeon), summing to 15 min.", "r²SCAN+U single point, 15 runs (spin-polarised): from 31 s (36 atoms, 36 k-points, light settings) to 6.0 min (36 atoms, 96 k-points) on 16 vCPUs, summing to 24 min.", "r²SCAN+U search for the lowest filling of the orbitals, 2 runs (36 atoms, 9 k-points, spin-polarised, light settings): 9.2 to 19 min each on 4 vCPUs (Intel Xeon).", "r²SCAN+U relaxation, 2 runs (36 atoms, 24 k-points, spin-polarised): 93 s (4 steps) and 2.5 min (8 steps) on 16 vCPUs (Intel Xeon).", "r²SCAN+U single point with band energies, 4 runs (36 atoms, spin-polarised): from 32 s (18 k-points, bands at 17 k-points) to 1.9 min (96 k-points, bands at 48 k-points) on 16 vCPUs (Intel Xeon), summing to 4.9 min.", "r²SCAN+U+SOC single point with band energies (36 atoms, 18 k-points, bands at 17 k-points): 1.7 min on 16 vCPUs (Intel Xeon).", "Together these used 12 vCPU-hours."]}}